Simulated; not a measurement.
{"film": "amorphous In–Ga–Zn oxide (In:Ga:Zn = 2:1:2)", "defect": "one F in place of an O", "series": "F atoms in place of O in amorphous In–Ga–Zn oxide (In:Ga:Zn = 2:1:2), from site to site", "method": "Plane-wave PAW DFT in our DFT code, at the one k-point (¼, ¼, ¼) and at the film's own fixed lattice. r²SCAN found the structures, with the middle of a smooth cutoff at 330 eV in the searches and then at 540 eV. HSE06, DD-PBE0 and HISS are single points at those structures, at 510 eV. DD-PBE0 has 1/ε∞ = 0.265 of exact exchange, by the film's calculated ε∞, and HISS is a double range-separated hybrid. An even number of electrons was relaxed without spin, and then tested for a lower magnetic state in r²SCAN, but not in the hybrids. \"HSE06, relaxed\" is no single point, but has each structure converged again in HSE06. At each charge DFT relaxed starting structures about the site. Where a first round of those gave a form of the wanted sort, with an even number of electrons, a learned potential proposed more. The lowest form of that sort was taken, which needn't be the lowest in the cell. Where hops were searched, it then settled, step by step, into any lower minimum that it reaches with its charge kept, either over less than 0.2 eV or, if that minimum is no hop away, by a way no higher than its lowest hop. The film wasn't annealed about it. At +1 it's the ion F⁻ at the chosen O's site, or within 2.5 Å of it. At −1, r²SCAN searched for a form that traps two further electrons on metals, of which one lies within 4.2 Å of that site or of the ion. Where there is none, or the level (+1/−1) lies over the conduction edge, it's a shallow donor as far as this search shows, and any such trap is at most metastable. Its starts had the ion at or beside its site, so that form and level are for an ion that has had no time to diffuse away. Parting into a neutral vacancy and a distant ion is often lower, and is estimated apart, where both were calculated. That adds the vacancy's formation energy to that of the added ion that is its cell's lowest in r²SCAN, with no interaction or barrier. Charge 0 wasn't searched, since all three traps of one electron that we tested gave it to the band in a larger cell. A formation energy has the Fermi level at the same method's conduction edge, counts F from ½F₂ and O from ½O₂ at rest, and has Kumagai and Oba's correction for a charge's images. A level (q/q′) is the Fermi level at which those charges' lowest forms tie. Unless they say otherwise, levels are counted from the same method's conduction edge in the perfect cell, with its atoms at rest, so a positive one is in the band. The valence edge is that cell's highest filled level, and a level under it means that the holes would rather be in the band. Two charges' forms may lie at different places, and what is calculated from both then includes the energy of that move. The edges are from a 2×2×2 mesh through Γ. Electrons that spread over more than a quarter of the atoms are the band's, and give no value. Atoms' charges and spins, lengths and harmonic wavenumbers are r²SCAN's, the last with all but the defect's own atoms held. A free energy adds the ideal gases, those atoms' modes and an O₂'s spin states, less the chosen O's three modes for each O of the film that those atoms include or replace, and no other change in the film's vibrations or edges. To see whether the glass itself had relaxed, each of r²SCAN's forms was undone and relaxed, which can miss a gain. A form one hop away wasn't, and may include one. It's the end of a hop that was recorded, and others may end lower. In, Ga and Zn count as bonded to O, F or N within 2.65, 2.35 and 2.5 Å, and to Cl within 0.35 more. Two anions are bonded within 2.1 Å, or 2.3 with Cl. A metal's count of O leaves out an added O₂. Its bond to O is broken or made if it passes that length by 0.15 Å on both sides. Coordinates are in Å from the middle of the defect's anions, or from the O that has most of a lone hole, as are a form's distances to the chosen site and to other forms. The film's change leaves out any atom that is added or taken out, with its bonds.", "film's_making": "The film is modelled by 7 cubic, periodic and stoichiometric cells of 161 atoms, with no surface and no hydrogen of their own. A learned potential cooled each from a melt, at 10 K/ps from 1,900 to 700 K, at no pressure. 1 more of this film's cells was dropped for beginning to crystallise. r²SCAN relaxed the cells to zero pressure, though a cube keeps a shear stress of about 1 GPa, and aged them: it put a vacancy (neutral, and +2) or a proton at each O, or a hydride beside each metal atom, relaxed, undid that and relaxed again, and kept any form that was over 0.04 eV lower with no O–O or metal–metal bond. A wider search can still find lower ones. A sputtered or ALD film isn't made so, and its structure may differ.", "known_errors": "At 30 sites of ten such defects in three compositions, r²SCAN's search was repeated with up to twice the starts and other random shakes. Of their 55 forms, 51 kept their energy within 0.05 eV. The other four differed by 0.3 to 0.5 eV (20 to 35% of r²SCAN's mean gap), two each way, so a search can miss a lower form. The two that fell were among the five traps beside F or Cl, so the level (+1/−1) may well be too high, there by 0.15 eV. In cells four times as large, relaxed again in r²SCAN at the lower cutoff and with no new search, 55 formation energies moved by 0.13 eV, and 39 levels by 0.12 (root mean squares; both about 9% of that gap). Those of charged added O, of two holes and of two trapped electrons moved by up to 0.5. At the same structures, 16 r²SCAN levels differed in VASP by 0.04 eV, and 47 formation energies by 0.08 (root mean squares; 3 and 6% of that gap). From each method's conduction edge, 27 two-electron levels of added O, and of N, F or Cl in an O's place, lay on average 0.60 eV higher in r²SCAN than in the RPA with G₀W₀'s edge, and 0.42 higher in HSE06 (20 and 14% of G₀W₀'s gap). DD-PBE0's and HISS's differed from the RPA's by 2 and 4% of it (root mean squares).", "lab_check": "No energy or level of this defect in an amorphous film was compared with a measurement, so those and their trends with composition are unchecked. In crystals, the enthalpies of making ZnF₂ and GaF₃ from their metals' oxides and F₂, with O₂ given off, were compared with measured ones, at 298 K and with r²SCAN's harmonic modes. HSE06's were 2.5% off (0.05 eV for each F; a root mean square), within our bar of 0.2 eV, r²SCAN's and DD-PBE0's 3%, and HISS's 6%. In crystalline In₂O₃ and ZnO, r²SCAN's search found no form that traps further electrons. That agrees with measured films of In₂O₃ and (Mg,Zn)O, in which F is a shallow donor, though most of their F gives no carrier. HSE06's gap of amorphous InGaZnO₄ is 21% under measured ones, and DD-PBE0's and HISS's are 8 to 9% over.", "cell": {"atoms": "In28 Ga14 Zn28 O91", "side_Å": 12.71, "film's_density_g/cm³": 6.03}, "site": "cell 2, site 106 (Ga2Zn), an O that was chosen at random, apart from its cell's others", "that_O_in_the_perfect_film": {"its_metals_(and_how_many_O_each_has)": "Ga at 1.82 Å (4 O), Ga at 1.85 Å (4 O), Zn at 1.98 Å (4 O)", "Bader_charge_e": -1.33, "electron's_potential_energy_over_the_mean_at_O_eV": -0.21, "atoms_within_3.5_Å_of_it_xyz": "O 0.00 0.00 0.00; Ga 1.20 -1.05 -0.88; Ga 0.13 1.23 1.38; Zn -1.70 -1.01 0.16; O -1.58 1.93 1.08; O 1.81 -2.03 0.58; O -2.41 -0.03 -1.46; Zn 0.46 -1.75 2.29; O 0.75 0.21 2.82; O 2.28 0.07 -1.88; O 0.33 -2.44 -1.71; O -1.68 -1.37 2.14; O -0.20 2.68 -1.55; In -2.28 2.07 -0.88; O 1.20 2.71 1.33; In 0.92 1.53 -2.94"}, "cell's_gap_eV": {"r²SCAN": 1.16, "HSE06": 2.25, "DD-PBE0": 3.09, "HISS": 3.15, "HSE06, relaxed": 2.33}, "calculated_static_permittivity_in_the_correction": 13.2, "charges": [{"charge": "+1", "starting_structures": "26", "it_is": "a fluoride ion", "its_anions": [{"atom": "F", "its_metals_(and_how_many_O_each_has)": "Ga at 1.90 Å (3 O), Zn at 2.16 Å (3 O), Ga at 2.21 Å (4 O)", "Bader_charge_e": -0.8}], "from_the_chosen_site_Å": 0.08, "film's_change": {"furthest_move": "O by 0.82 Å", "move_over_0.5_Å": "1 O", "bonds_broken": "1 Zn–O", "bonds_made": "1 Ga–O and 1 Zn–O"}, "atoms_within_3.5_Å_xyz": "F 0.00 0.00 0.00; Ga 1.21 -1.10 -0.98; Zn -1.93 -0.96 0.18; Ga -0.09 1.32 1.77; O -1.72 1.83 0.95; O 1.76 -2.04 0.50; O 0.95 0.07 2.66; O -2.42 -0.04 -1.48; O 2.20 0.12 -1.89; Zn 0.44 -1.79 2.25; O 0.23 -2.41 -1.74; O -1.70 -1.34 2.08; O -0.25 2.65 -1.66; O 1.01 2.72 1.36; In -2.33 2.10 -0.99", "its_own_atoms'_wavenumbers_cm⁻¹": [425, 244, 204], "formation_energy_eV": {"r²SCAN": -1.01, "HSE06": -0.84, "DD-PBE0": -0.48, "HISS": -0.45, "HSE06, relaxed": -0.81}, "of_which_the_images'_correction_in_r²SCAN_eV": 0.08, "to_add_for_a_free_energy_eV": {"against": "1 bar of F₂ and 0.2 bar of O₂", "100 °C": -0.07, "250 °C": -0.1, "400 °C": -0.13}}, {"charge": "−1", "starting_structures": "53, of which 32 shared their charge with a band, or had no bond to hold it", "it_is": "a fluoride ion, with two electrons trapped near it", "its_anions": [{"atom": "F", "its_metals_(and_how_many_O_each_has)": "Ga at 1.94 Å (3 O), Zn at 2.17 Å (3 O), Ga at 2.20 Å (4 O)", "Bader_charge_e": -0.82}], "trapped_electrons": {"of_the_highest_filled_level": "In with 4 O has 28% (and gains 0.86 e), Zn with 4 O has 11% (and gains 0.12 e)", "closest_of_those_metals": "In–Zn at 2.79 Å, against 3.38 in the perfect film"}, "from_the_chosen_site_Å": 0.17, "film's_change": {"furthest_move": "O by 2.31 Å", "move_over_0.5_Å": "5 O and 4 In", "bonds_broken": "5 In–O, 1 Ga–O and 2 Zn–O", "bonds_made": "3 In–O, 1 Ga–O and 1 Zn–O"}, "atoms_within_3.5_Å_xyz": "F 0.00 0.00 0.00; Ga 1.15 -1.08 -1.13; Zn -1.95 -0.93 0.19; Ga -0.11 1.44 1.65; O 0.92 0.20 2.56; O 1.76 -2.15 0.21; O -1.80 1.91 0.95; O -0.12 -1.87 -2.14; O -2.50 0.05 -1.39; Zn 0.40 -1.66 2.36; O -1.69 -1.23 2.11; O 2.27 0.10 -1.93; In 0.71 1.94 -2.50; O 0.89 2.90 1.19", "its_own_atoms'_wavenumbers_cm⁻¹": [377, 255, 195], "trapped_electrons'_Kohn–Sham_level_from_the_conduction_edge_eV": {"r²SCAN": -0.07, "HSE06": -0.58, "DD-PBE0": -1.32, "HISS": -1.0, "HSE06, relaxed": -0.71}, "formation_energy_eV": {"r²SCAN": 1.28, "HSE06": 0.97, "DD-PBE0": 0.6, "HISS": 0.61, "HSE06, relaxed": 0.91}, "of_which_the_images'_correction_in_r²SCAN_eV": 0.06, "to_add_for_a_free_energy_eV": {"against": "1 bar of F₂ and 0.2 bar of O₂"}}], "between_the_charges'_forms_in_r²SCAN_Å": {"+1 and −1": 0.1}, "levels_from_the_conduction_edge_eV": {"(+1/−1)": {"r²SCAN": 1.15, "HSE06": 0.9, "DD-PBE0": 0.54, "HISS": 0.53, "HSE06, relaxed": 0.86}}, "stablest_of_these_charges_at_the_conduction_edge,_before_any_hop": {"r²SCAN": "+1", "HSE06": "+1", "DD-PBE0": "+1", "HISS": "+1", "HSE06, relaxed": "+1"}, "those_methods_agree_on_it": true, "formation_energy_of_this_site's_bare_vacancy,_before_any_settling_elsewhere,_by_charge_eV": {"+2": {"r²SCAN": 3.09, "HSE06": 3.22, "DD-PBE0": 3.96, "HISS": 4.13, "HSE06, relaxed": 3.29}, "0": {"r²SCAN": 3.89, "HSE06": 3.77, "DD-PBE0": 3.82, "HISS": 4.28, "HSE06, relaxed": 3.76}}, "energy_of_filling_it_from_½F₂,_with_electrons_at_the_conduction_edge_eV": {"from charge 0 to +1": {"r²SCAN": -4.9, "HSE06": -4.61, "DD-PBE0": -4.3, "HISS": -4.73, "HSE06, relaxed": -4.57}, "from charge +2 to +1": {"r²SCAN": -4.1, "HSE06": -4.06, "DD-PBE0": -4.44, "HISS": -4.58, "HSE06, relaxed": -4.1}}, "if_it_parts_into_that_vacancy_and_a_distant_ion": {"added_ions_compared_in_this_cell": 2, "formation_energy_of_the_lowest_at_−1_eV": {"r²SCAN": -3.01, "HSE06": -2.97, "DD-PBE0": -3.36, "HISS": -3.67, "HSE06, relaxed": -3.0}, "its_sum_with_the_neutral_vacancy's_eV": {"r²SCAN": 0.88, "HSE06": 0.8, "DD-PBE0": 0.45, "HISS": 0.61, "HSE06, relaxed": 0.76}, "that_sum_over_the_searched_form_at_−1_eV": {"r²SCAN": -0.39, "HSE06": -0.16, "DD-PBE0": -0.15, "HISS": 0.0, "HSE06, relaxed": -0.15}, "level_(+1/−1)_with_that_sum,_from_the_conduction_edge_eV": {"r²SCAN": 0.95, "HSE06": 0.82, "DD-PBE0": 0.47, "HISS": 0.53, "HSE06, relaxed": 0.78}}, "notes": ["At charge −1, in r²SCAN, the highest filled level lies over the conduction edge or within 0.3 eV of it, so in a larger cell the band may take its electrons.", "At charge −1, the film doesn't go back once the defect is undone, but in r²SCAN stays 1.19 eV over where it began.", "In r²SCAN, HSE06, DD-PBE0, HISS and relaxed HSE06 it's a shallow donor here, unless the ion can leave its site behind, and this form at −1 is at most metastable."], "note_on_the_runs": "A run of rough relaxations has up to four, with the time of all and the steps of the longest.", "run_times": ["rough r²SCAN relaxations of a search, in our DFT code, 38 runs (161 atoms): 94 to 1,512 s each on 4 vCPUs (AMD EPYC, Intel Xeon).", "relaxations with a learned potential, and not DFT (161 atoms): 7 s on one shared H100.", "r²SCAN relaxation and single point, in our DFT code, 3 runs (161 atoms): 147 to 185 s each on 8 vCPUs (AMD EPYC).", "single points in HSE06, DD-PBE0, HISS, with the search for lower states, in our DFT code, 2 runs (161 atoms): 50 to 54 s each on one H100.", "HSE06 relaxation and single point, in our DFT code, 2 runs (161 atoms): 29 to 37 s each on one H100.", "r²SCAN force constants by finite differences, in our DFT code, 3 runs (161 atoms): 194 to 215 s each on 8 vCPUs (AMD EPYC).", "the molecule F₂ in each method, with its modes, in our DFT code (2 atoms): 199 s on 8 vCPUs (AMD EPYC).", "the molecule O₂ in each method, in our DFT code (2 atoms): 48 s on one H200.", "rough r²SCAN relaxations of a search, in our DFT code (161 atoms): 52 s on 8 vCPUs (AMD EPYC).", "r²SCAN relaxation and single point, in our DFT code (161 atoms): 11 s on one H200.", "single points in HSE06, DD-PBE0, HISS, with the search for lower states, in our DFT code (161 atoms): 35 s on one H200.", "HSE06 relaxation and single point, in our DFT code (161 atoms): 22 s on one H200.", "single points in r²SCAN, HSE06, DD-PBE0, HISS, with the search for lower states, in our DFT code (161 atoms): 107 s on one H200.", "single points in HSE06, with the search for lower states, in our DFT code (161 atoms): 33 s on one H200."]}